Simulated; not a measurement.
{"formula": "PdAu3", "space_group": "Pm-3m", "property": "relaxed structure and ground state", "method": {"name": "rVV10", "program": "VASP 6.6.1", "in_general": "The crystal is relaxed with density functional theory in VASP, a plane-wave PAW code, using rVV10, a nonlocal van der Waals functional, with spin. DFT starts from a learned potential's guess (PET-MAD or PET-OMat) where that lies near the starting structure, and from the starting structure too where the guess goes far. A few collinear magnetic orders are tried wherever a moment survives, and the relaxation keeps the starting symmetry unless such an order lowers it. All this is at 0 K, for perfectly ordered crystals, without zero-point energy, spin–orbit coupling or a Hubbard U. VASP gives the energies, forces and stresses, and our own optimiser moves the atoms and the cell, with the stress corrected for the finite cutoff.", "caveats": ["It usually exists as a random alloy. This is an ordered model of it, of the Cu₃Au type."]}, "structure": {"cell": {"a": 4.144}, "sites": [["Pd", "1a", 0, 0, 0], ["Au", "3c", 0, 0.5, 0.5]], "relaxed_in": "rVV10", "starting_structure": "a calculated one from the Materials Project", "before_relaxation": {"space_group": "Pm-3m", "cell": {"a": 4.071}, "sites": [["Pd", "1a", 0, 0, 0], ["Au", "3c", 0, 0.5, 0.5]]}}, "values": {"volume_Å3_per_atom": 17.79, "density_g_per_cm3": 16.27, "formation_energy_eV_per_atom": -0.071, "band_gap_eV": 0.0, "magnetic_order": "none"}, "notes_on_the_results": {"notes": ["Relaxed PdAu₃: space group Pm-3m, 4 atoms in the primitive cell, 17.79 Å³ per atom, 16.27 g/cm³", "Neighbours: Pd has 12 Au at 2.93 Å [cuboctahedron]. Au has 4 Pd at 2.93 Å and 8 Au at 2.93 Å [cuboctahedron].", "Formation energy: −0.071 eV per atom, from fcc Pd (space group Fm-3m, ferromagnetic in rVV10, unlike the real metal) and fcc Au (space group Fm-3m).", "Magnetism: no moments. No lower state came from starting with parallel spins.", "Band gap (rVV10): none, so it is a metal. The density of states at the Fermi level, averaged over about 0.1 eV, is 0.35 per eV per atom."]}, "run_times": {"this_calculation": ["The learned potential PET-MAD, first guess at the structure, which DFT may not use (4 atoms): 17 s on 4 vCPUs (AMD EPYC).", "VASP, rVV10 single point, 3 runs (4 atoms, light settings): from 27 s (54 k-points, spin-polarised) to 55 s (500 k-points, spin-polarised) on 16 vCPUs, summing to 1.9 min.", "The learned potential PET-OMat, finite-difference Hessian to precondition DFT's relaxation, 2 runs (4 atoms): 7 to 8 s each on 4 vCPUs (AMD EPYC).", "VASP, rVV10 relaxation, 2 runs (4 atoms, 3 steps): 81 s (7×7×7 k-mesh) and 2.5 min (1,458 k-points) on 16 vCPUs.", "VASP, rVV10 single point with band energies (4 atoms, 686 k-points, bands at 78 k-points): 42 s on 16 vCPUs (AMD EPYC).", "Together these used 1.7 vCPU-hours."]}}